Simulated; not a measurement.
{"formula": "NiGaS2", "space_group": "I2_12_12_1", "property": "phonon spectrum", "method": {"name": "harmonic phonons by finite displacements in r²SCAN", "program": "The DFT code for the forces and phonopy 4.13 for the dynamical matrices, with our own scripts for the force constants, their interpolation and the sums", "known_error": "In our tests on crystals that r²SCAN makes magnetic metals, the highest optical frequency at Γ, without any longitudinal shift, was typically 4% from the measured one and at worst 19% (12 crystals), but it gave a stable ferromagnet (hcp Co) a large imaginary mode in two programs. Those tests had phonopy's usual interpolation, and not this one, which hasn't been tested against measurement. It's least sure for the softest sound waves, which it can make too stiff or too soft, and so for the displacements, above all in layers, chains or molecules."}, "notes": ["The force constants are from frozen waves at 5 distinct wavevectors, on a superlattice that is at least 10 Å across.", "The electrons are smeared by 0.15 eV, which weakens any anomaly that comes from the Fermi surface.", "The sums over the modes are given whether or not the crystal survives to each temperature, and leave out anharmonicity, thermal expansion, the electrons' part and the spins' part.", "The k-points can move a metal's low modes far: in our tests a denser mesh raised one by half in one metal, and made a large imaginary one real in another.", "The spectrum is that of this magnetic state, and weak moments that the real metal lacks could hide an instability.", "An instability that the Fermi surface causes between the calculated wavevectors could be missed, as could a weak one to a uniform strain.", "The Debye temperature is that of a Debye spectrum with the same mean frequency, and can lie far from the usual one, which rests on the sound waves.", "Wavevectors q are in the reciprocal axes of the conventional cell.", "The remaining notes are on the crystal's structure and ground state.", "Without a U, r²SCAN can turn an insulating sulfide or selenide with moments into a metal, as r²SCAN did GaV₄S₈ in our tests, though most such metals had no gap in HSE06 either.", "r²SCAN can give a metal moments that are too large, or that the real one lacks, and can choose the wrong order."], "caution": "Some of these results are doubtful; see the notes after them.", "structure": {"cell": {"a": 5.136, "b": 5.424, "c": 10.315}, "sites": [["Ni", "4c", 0, 0.25, 0.1147], ["Ga", "4c", 0, 0.25, 0.6283], ["S", "4a", 0.7688, 0, 0.25], ["S", "4b", 0.25, 0.9999, 0]], "relaxed_in": "r²SCAN", "starting_structure": "a calculated one from the Alexandria database"}, "values": {"has_imaginary_modes": false, "highest_frequency_cm-1": 374, "optical_frequencies_at_gamma_cm-1": [76, 100, 112, 118, 125, 127, 178, 194, 205, 277, 281, 284, 300, 302, 320, 340, 346, 352, 353, 355, 370], "frequencies_at_zone_boundary_cm-1": {"q = (0, 0, 1)": [58, 73, 79, 95, 96, 101, 106, 116, 138, 148, 171, 216, 272, 290, 291, 298, 329, 333, 339, 347, 352, 352, 353, 360], "q = (1/2, 1/2, 0)": [64, 66, 80, 83, 89, 91, 107, 124, 161, 163, 177, 193, 275, 286, 306, 310, 328, 328, 339, 346, 354, 354, 357, 369], "q = (0, 1/2, 1/2)": [68, 79, 94, 98, 104, 106, 114, 130, 150, 153, 186, 187, 285, 285, 298, 302, 306, 310, 336, 347, 350, 357, 360, 374], "q = (1/2, 0, 1/2)": [70, 76, 87, 99, 106, 110, 118, 136, 138, 149, 187, 189, 278, 291, 302, 311, 317, 324, 343, 346, 349, 361, 367, 372]}, "dispersion_cm-1": {"(ζ, 0, 0)": {"ζ = 0": [0, 0, 0, 76, 100, 112, 118, 125, 127, 178, 194, 205, 277, 281, 284, 300, 302, 320, 340, 346, 352, 353, 355, 370], "ζ = 1/4*": [48, 53, 73, 87, 100, 104, 115, 129, 130, 169, 195, 195, 278, 286, 297, 300, 311, 328, 331, 343, 353, 359, 363, 369], "ζ = 1/2*": [68, 82, 86, 90, 106, 108, 128, 130, 134, 159, 176, 197, 277, 292, 302, 314, 315, 322, 343, 346, 351, 361, 368, 370], "ζ = 3/4*": [60, 76, 81, 101, 104, 107, 113, 121, 142, 156, 168, 207, 275, 292, 302, 303, 319, 326, 343, 348, 351, 355, 360, 365], "ζ = 1": [58, 73, 79, 95, 96, 101, 106, 116, 138, 148, 171, 216, 272, 290, 291, 298, 329, 333, 339, 347, 352, 352, 353, 360]}, "(0, ζ, 0)": {"ζ = 0": [0, 0, 0, 76, 100, 112, 118, 125, 127, 178, 194, 205, 277, 281, 284, 300, 302, 320, 340, 346, 352, 353, 355, 370], "ζ = 1/4*": [44, 50, 78, 81, 97, 113, 120, 123, 128, 172, 189, 202, 280, 286, 287, 300, 303, 316, 343, 344, 346, 355, 359, 371], "ζ = 1/2*": [77, 79, 85, 89, 100, 113, 120, 127, 148, 157, 185, 187, 281, 289, 298, 302, 305, 311, 339, 345, 352, 355, 359, 373], "ζ = 3/4*": [75, 77, 93, 94, 98, 104, 105, 118, 141, 162, 169, 204, 276, 291, 292, 300, 320, 321, 340, 350, 351, 353, 355, 367], "ζ = 1": [58, 73, 79, 95, 96, 101, 106, 116, 138, 148, 171, 216, 272, 290, 291, 298, 329, 333, 339, 347, 352, 352, 353, 360]}, "(0, 0, ζ)": {"ζ = 0": [0, 0, 0, 76, 100, 112, 118, 125, 127, 178, 194, 205, 277, 281, 284, 300, 302, 320, 340, 346, 352, 353, 355, 370], "ζ = 1/4*": [24, 27, 41, 76, 100, 108, 119, 122, 124, 177, 191, 207, 279, 281, 284, 297, 308, 321, 341, 345, 352, 353, 355, 369], "ζ = 1/2*": [43, 50, 78, 79, 99, 103, 114, 117, 119, 175, 181, 211, 278, 284, 287, 297, 318, 326, 342, 343, 352, 352, 354, 366], "ζ = 3/4*": [55, 66, 80, 96, 97, 105, 109, 113, 119, 166, 172, 215, 274, 289, 289, 298, 326, 331, 340, 345, 351, 352, 353, 363], "ζ = 1": [58, 73, 79, 95, 96, 101, 106, 116, 138, 148, 171, 216, 272, 290, 291, 298, 329, 333, 339, 347, 352, 352, 353, 360]}}, "density_of_states": {"bin_width_cm-1": 20, "percent_of_modes": [0, 0, 2, 7, 11, 10, 6, 2, 5, 6, 1, 0, 0, 3, 8, 10, 7, 15, 6]}, "mean_frequency_cm-1": 223, "mean_frequency_by_element_cm-1": {"Ni": 150, "Ga": 174, "S": 284}, "debye_temperature_of_the_mean_frequency_K": 428, "widest_gap_cm-1": 56, "branch_groups": [{"branches": 12, "range_cm-1": [0, 216], "kinetic_energy_percent": {"Ni": 42, "Ga": 39, "S": 19}}, {"branches": 12, "range_cm-1": [272, 374], "kinetic_energy_percent": {"S": 81, "Ga": 11}}], "zero_point_energy_meV_per_atom": 41.5, "vibrational_free_energy_meV_per_atom": {"50 K": 41, "100 K": 38, "200 K": 23, "298 K": -2, "600 K": -119, "1000 K": -333}, "vibrational_entropy_J_per_K_mol_atoms": {"50 K": 2.8, "100 K": 8.8, "200 K": 20.1, "298 K": 28.5, "600 K": 44.9, "1000 K": 57.4}, "isochoric_heat_capacity_J_per_K_mol_atoms": {"50 K": 5.7, "100 K": 12.3, "200 K": 19.7, "298 K": 22.3, "600 K": 24.2, "1000 K": 24.7}, "isochoric_specific_heat_at_298_K_J_per_g_K": 0.462, "mean_on_site_force_constant_N_per_m": {"Ni": 98, "Ga": 166, "S": 169}, "rms_displacement_along_one_axis_at_298_K_Å": {"Ni": 0.106, "Ga": 0.094, "S": 0.09}, "rms_displacement_along_one_axis_at_0_K_Å": {"Ni": 0.049, "Ga": 0.044, "S": 0.049}, "rms_displacement_by_axis_at_298_K_Å": {"Ni": {"a": 0.113, "b": 0.095, "c": 0.109}, "Ga": {"a": 0.093, "b": 0.095, "c": 0.093}, "S": {"a": 0.09, "b": 0.091, "c": 0.089}}}, "ground_state": {"method": "r²SCAN", "program": "dft", "energy_above_hull_meV_per_atom": 48, "magnetic_order": "ferromagnetic"}, "notes_on_the_results": {"notes": ["For the interpolation, each force constant is shared among its pair's periodic images, with weights that fall as the seventh power of their distance, and the shares are then adjusted to meet Born and Huang's conditions of rotational invariance and zero stress. That leaves the modes at the superlattice's own wavevectors as they were calculated.", "The zone's boundary is listed only where a wave doubles the cell. The softest mode there has 36% of its kinetic energy on Ga, 34% on S and 30% on Ni.", "It's calculated as a metal, without LO–TO splitting, so if the real crystal has a gap, the top of each band of modes may be too low.", "The forces are those of its calculated ferromagnetic order at 0 K.", "The dispersion's lines are in the reciprocal axes of the conventional cell, and run from Γ up to the wave that doubles the primitive cell. A point with * is interpolated, which is least sure for the lowest branches, and can make a real mode imaginary, or an imaginary one real.", "The remaining notes are on the crystal's structure and ground state.", "The crystal's relaxation began in space group I-42d with 8 atoms in the primitive cell, and didn't keep that symmetry."]}, "run_times": {"this_property": ["r²SCAN single point, 59 runs (spin-polarised): from 17 s (8 atoms, 600 k-points) to 3.0 min (16 atoms, 300 k-points) on 16 vCPUs, summing to 79 min.", "phonopy, phonon spectrum and thermal properties from given force constants (8 atoms): 2 s on 4 vCPUs (AMD EPYC).", "phonopy, phonon spectrum and thermal properties from given force constants (8 atoms): 3 s on 1 vCPU (Intel Xeon).", "phonopy, phonon density of states from given force constants (8 atoms): 1 s on 1 vCPU (Intel Xeon).", "phonopy, phonon dispersion from given force constants (8 atoms): 1 s on 1 vCPU (Intel Xeon).", "Together these used 21 vCPU-hours."]}}